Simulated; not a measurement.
{"formula": "CdPdF6", "space_group": "R-3", "property": "point defect", "of": {"defect": "Pd on Cd's site"}, "method": {"name": "r²SCAN supercell at one k-point, searched from several starting structures in PBEsol, corrected for its size, and set against HSE06's band edges", "program": "VASP 6.6.1, with our DFT code for the band edges and the permittivity, our DFT code for the search for higher spins, and pydefect 0.10.1 for the correction"}, "notes": ["Charges from +4 to −2 were calculated, in a supercell of 64 atoms whose images lie 10.2 Å apart. There, at one mean-value k-point, away from Γ, VASP relaxed 21 defect structures with PBEsol, and then, with r²SCAN, the best at each charge that the defect held. A relaxation stops, often at its first step in the second functional, once it is predicted to gain under 4 meV more in the first or 8 meV in the second, and that gain is counted. One that runs out of steps may have up to 50 meV left. The size correction (after Kumagai and Oba) uses a static permittivity of 5.4 to 6.2 by axis.", "Where Pd has a partly filled d or f shell, its levels are less sure, since r²SCAN misplaces such a shell.", "The remaining notes are on the crystal's structure and ground state.", "In our tests on compounds of Rh, Ir, Pd, Pt or Au with oxygen or a halogen, the gap in r²SCAN was typically 30 to 50% narrower than HSE06's, which may itself be too wide."], "caution": "Some of these results are doubtful; see the notes after them.", "values": {"host_band_gap_eV": 4.08, "stable_charges": null, "transition_levels": [{"charges": "+2/+1", "above_valence_band_eV": null, "below_conduction_band_eV": null}, {"charges": "+1/0", "above_valence_band_eV": null, "below_conduction_band_eV": null}], "formation_energy_with_fermi_level_at_valence_band_top_eV": {"+2": null, "+1": null, "0": -0.01}, "formation_energy_with_fermi_level_in_mid_gap_eV": -0.01, "growth_for_these_energies": {"favours_the_defect": "most", "chemical_potentials_from_elements_at_0_K_eV": {"Pd": -1.39, "Cd": -4.46}, "in_equilibrium_with": ["solid PdF₃ from our own calculations"]}, "opposite_growth": {"chemical_potentials_from_elements_at_0_K_eV": {"Pd": -3.09, "Cd": -5.31}, "in_equilibrium_with": ["F₂ gas at 1000 K and 1 bar", "solid CdF₂ from the Materials Project"], "adds_to_formation_energy_eV": 0.85}, "unpaired_electrons": {"+2": 0, "+1": 1, "0": 2}}, "structure": {"cell": {"a": 5.085, "c": 14.476}, "sites": [["Cd", "3a", 0, 0, 0], ["Pd", "3b", 0, 0, 0.5], ["F", "18f", 0.0217, 0.3673, 0.0892]], "relaxed_in": "r²SCAN", "starting_structure": "a calculated one from the Materials Project"}, "ground_state": {"method": "r²SCAN", "program": "our DFT code", "energy_above_hull_meV_per_atom": 0, "magnetic_order": "none"}, "notes_on_the_results": {"notes": ["Aligned by the mean electrostatic potential, HSE06's valence-band top lies 1.27 eV below r²SCAN's, and its conduction-band bottom 0.51 eV above r²SCAN's, whose gap is 2.31 eV with the supercell's settings. Unless it is said below, a deep level stays put while those edges move, so its depth changes by that edge's shift.", "At a charge of +2, it has 6 F at 1.97 Å, where Cd had 6 F at 2.23 Å. At a charge of +1, with one unpaired electron and 68% of the atoms' spin on one Pd, it has 6 F at 1.99 to 2.14 Å, where Cd had 6 F at 2.23 Å. At a charge of 0, with two unpaired electrons and 71% of the atoms' spin on one Pd, it has 6 F at 2.12 Å, where Cd had 6 F at 2.23 Å. At a charge of −1, with one unpaired electron and 67% of the atoms' spin on one Pd, it has 6 F at 2.10 Å, where Cd had 6 F at 2.23 Å. At a charge of −2, it has 6 F at 2.07 Å, where Cd had 6 F at 2.23 Å.", "Where a closed shell's last filled and first empty orbitals lay close in energy and were at least partly localised, our DFT code relaxed it in r²SCAN both without spin and as a triplet. For the charge of +2, where they lay 0.29 eV apart, the triplet puts a hole into the valence band, and so isn't counted as a state of the defect; its total energy is 0.27 eV higher than the closed shell's. For the charge of −2, where they lay 0.25 eV apart, the triplet lies 0.49 eV higher than the closed shell once the spread carriers have moved with the band edges (0.02 eV lower before). So the spin at −2 is unsure in r²SCAN. No state with opposed spins and no net moment was sought.", "The following capture's numbers are only for information, and aren't settled, since the energy of one of its two charges isn't. At a charge of +1 the defect can capture an electron from the conduction-band bottom, which frees 2.45 eV. The atoms then move, by 2.5 amu^½ Å in mass-weighted distance, and give 0.60 eV to phonons, so the emission peaks at 1.85 eV. Of that relaxation, 0.21 eV is the correction for the cell's size, mostly for the ions' polarisation beyond it. The motion and its forces are only those within the cell. By the forces that set off that motion, the phonons' mean energy is 48 meV. That makes the band 0.40 eV wide at half its height in the cold, and 0.47 eV at 300 K. The classical barrier to capture and the Huang–Rhys factor are too sensitive to the small forces that were left on the initial structure to be given. Any error in HSE06's gap passes into these energies. Stiff modes rule the phonons' mean energy, so a Huang–Rhys factor made from it would be a lower bound. This isn't the light of a transition within Pd's own d or f shells, which wasn't calculated. The electron is taken from its band's edge, though by this method it first traps itself in this crystal, by 0.93 eV, which would lower the zero-phonon line by as much. In our tests in GaN, this method's emission peaks were 0.15 to 0.9 eV too low.", "This method gives each carrier all of its band edge's move from r²SCAN to HSE06, or none of it, though a carrier may really take a part. Carriers that several atoms near the defect share are given none, which may leave the calculated state too low at a charge of +2 and +1. So the energy at a charge of +2 or +1 turns on that, and isn't settled. That leaves the list of stable charges and the levels (+2/+1) and (+1/0) unsettled.", "At a charge of −1, but for the move of the conduction-band bottom to HSE06's, electrons are bound hardly more deeply than in the perfect crystal, if at all, and may lie on the host. So that charge isn't counted. At a charge of −2, but for the move of the conduction-band bottom to HSE06's, electrons are bound hardly more deeply than in the perfect crystal, if at all, and may lie on the host. So that charge isn't counted. Whether a charge more negative than 0 is stable isn't known, since that turns on an energy that this method can't give.", "These numbers aren't settled, and are only for information. The charges that came out stable are +2, +1, 0, −1 and −2.", "F₂ is taken as no richer than at 1000 K and 1 bar, and all else is at 0 K. When neutral it costs about nothing, so it mixes freely with the host.", "Each charge's spin was chosen at a k-point that splits degenerate levels, and in PBEsol unless another came close there or a triplet was run as above, so a higher one may be the true one. Only the nearest neighbours are listed, so longer bonds may be left out. In such a compound of Pd, HSE06's gap may be too wide as well as too narrow, and the levels' depths err with it. The edges' error also passes into the formation energies of charged states, and of those with a shallow or localised carrier.", "At one or more charges, the potentials at the distant atoms, on which the correction for the supercell's size is aligned, disagree among themselves. So that correction is unusually uncertain there, and the values that it's likeliest to spoil aren't given."], "on_the_method": {"known_error": "This sort of defect wasn't checked systematically, but donors' levels deeper than 0.1 eV were 0.4 eV from measured ones on average, and anion vacancies' 0.6 eV; formation energies were 0.5 eV off for Schottky and Frenkel pairs, nearly all in halides, and a like calculation of neutral oxygen vacancies was 0.8 eV off."}}, "run_times": {"this_property": ["Our DFT code, r²SCAN single point (8 atoms, 98 k-points): 5 s on 4 vCPUs (Intel Xeon).", "Our DFT code, HSE06 single point with band energies (8 atoms, 98 k-points, bands at 1 k-point): 40 s on 16 vCPUs (Intel Xeon).", "Our DFT code, r²SCAN single point with band energies (8 atoms, 196 k-points, bands at 4 k-points): 10 s on 4 vCPUs (Intel Xeon).", "Our DFT code, r²SCAN DFPT Γ-point phonons, permittivity and Born charges with their ground state (8 atoms, 162 k-points, further k-points of its own for the field's response): 20 s on 16 vCPUs (Intel Xeon).", "pydefect, finite-size charge corrections, 23 runs: 1 to 3 s each on 4 vCPUs (AMD EPYC), summing to 48 s.", "Our DFT code, r²SCAN relaxation of a supercell's atoms, to compare its spins, 4 runs (64 atoms, 1 k-point): from 59 s (2 steps) to 6.2 min (spin-polarised, 4 steps) on 4 vCPUs (Intel Xeon), summing to 14 min.", "Its runs, timed or not, include those on the perfect crystal, and any on an element, but not those behind its hull of competing phases."]}}